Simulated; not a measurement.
{"material": "amorphous SiO₂/largely crystalline HfO₂ with an oxide layer of 75% Te and 25% Sr", "family": "dipole layers between amorphous silica and largely crystalline hafnia", "design": {"dopant": "Sr", "codopant": "Te", "share": 75}, "added_cations_1e14_per_cm2": {"Sr": 1.81, "Te": 5.44}, "method": "Learned potentials made this structure. NEP89 quenched the two films, and PET-MAD relaxed them, and then, with every mass set to 25 u, melted the middle of the stack at 5000 K, held it at 3200 K for 4.5 ps, cooled it to 1400 K in 9 ps and then to 100 K, and relaxed it. r²SCAN at 500 eV (PAW, Γ point, dipole correction) then relaxed it for up to 12 steps, towards 0.12 eV/Å. Atoms tagged 0 stayed where the potentials put them, and those tagged 2 moved as one body. The undoped stacks' and crystalline oxides' values were calculated beforehand in the DFT code, with the same PAW files. A threshold shift is the vacuum step of a blank, which is the same stack with a layer of HfO₂, less this stack's.", "check_against_measurements": "This method missed its check: for six elements, differences between mean shifts were 0.32 V off, where 0.25 was allowed and predicting no change gives 0.44. That supports a large change's direction, and not its size. The other quantities are unchecked. Measured with Sr alone, in other stacks: the most negative of five caps of unknown dose (Kirsch et al., Applied Physics Letters, 2008), whose shifts were 0.25 to 0.6 V in size (Sivasubramani et al., VLSI Symposium 2007). No measured shift was compared for Te.", "limits": "There is no silicon channel, gate metal or fixed charge, and the layer was put at the interface by hand. The potentials have no explicit long-range electrostatics. PET-MAD's energies favour large dipoles more than r²SCAN's do, so it probably exaggerates differences between layers. The slab's free faces can set its gap. The melt's height is fixed by an assumed volume for each oxide, which the added thickness mostly repeats.", "note": "This is one small glass. Its step scatters from glass to glass by 0.6 to 1.2 V, depending on the layer, so only the mean of many is a prediction. A state's shares are as the DFT code divides it among the atoms, and another division would give other shares.", "zero_of_the_shifts": "The blank only adds HfO₂ to HfO₂, which should shift nothing, yet its vacuum step lies 0.26 ± 0.05 V from that of the stack with no layer, for an unknown cause. So the zero of these shifts is unsure by about that much, and those from the blank were mostly more negative than the measured ones.", "threshold_shift_of_all_cells_V": {"mean": -0.873, "standard_error": 0.079, "cells": 127, "mean_from_the_stack_with_no_layer": -0.61}, "r2SCAN": {"vacuum_step_hafnia_less_silica_eV": -1.876, "slab_gap_eV": 2.836, "highest_filled_state_shares": {"Si": 0.03, "O": 0.93, "Hf": 0.0, "Te": 0.02, "Sr": 0.02}, "lowest_empty_state_shares": {"Si": 0.02, "O": 0.42, "Hf": 0.13, "Te": 0.43, "Sr": 0.01}, "threshold_shift_V": -0.056, "largest_force_left_eV_per_angstrom": 0.114, "dopants": {"Sr": {"effective_coordination_number": 3.82, "oxygen_bond_angstrom": 2.459, "share_of_its_oxygens_on_Si": 0.88, "share_of_its_oxygens_on_Hf": 0.12}, "Te": {"effective_coordination_number": 3.43, "oxygen_bond_angstrom": 1.936, "share_of_its_oxygens_on_Si": 0.26, "share_of_its_oxygens_on_Hf": 0.63}}, "Si_O_Si_bridges": 42, "oxygens_on_one_Si": 12, "O_O_bonds": 0}, "structure_from_the_learned_potentials": {"cell_angstrom": [10.5, 10.5, 30.0], "elements": "Si O O O O Si Si O O O Si O Si O O Si Si O Si Si O O O O O O O Si O O Si O O O O O O O Si O Si Si O O Si O Si O O O O Si O O O O Si O O O Si O O Si O O Si O O Si Si Si O Hf Hf O O O O O O O O Hf O Hf O O O O O Hf O Hf O Hf O O O O O Hf Hf O O Hf Hf O O O O O Hf Hf O O O O Hf Hf O O O O Hf Hf O O O O Hf Hf O O Hf Hf O Hf Hf O O O Hf O O O Te O O O O O O O O O Te Sr O O O Te Te Te Te Sr", "tags": "0000010110110111001010101011001011000011011001010110110111100001101001002212221211111122212121211221211122121112221111221221121112222221122122111111111111111111111111", "positions_angstrom": [[2.89, 8.423, 5.925], [7.888, 6.806, 6.273], [8.286, 2.009, 7.251], [9.665, 8.575, 5.777], [4.387, 8.602, 5.35], [2.723, 5.217, 12.536], [6.776, 9.222, 8.806], [4.189, 3.404, 9.916], [9.593, 9.467, 16.196], [8.072, 8.752, 7.943], [9.268, 1.082, 12.744], [4.009, 8.371, 14.51], [1.938, 3.24, 6.992], [7.273, 0.022, 9.662], [6.185, 6.988, 15.19], [9.174, 5.037, 10.022], [1.843, 8.073, 8.466], [3.144, 2.26, 6.512], [8.868, 9.452, 14.734], [1.388, 6.0, 6.467], [6.162, 2.097, 10.662], [4.971, 0.527, 5.76], [1.522, 8.487, 15.105], [1.742, 9.541, 5.568], [9.945, 6.036, 10.962], [8.966, 5.626, 8.461], [7.729, 4.676, 10.765], [7.068, 7.234, 13.852], [0.643, 9.047, 7.925], [0.4, 2.81, 6.688], [0.088, 2.085, 10.16], [2.182, 4.626, 6.229], [4.158, 7.83, 11.336], [1.747, 4.437, 13.534], [7.006, 9.18, 5.515], [5.868, 2.868, 6.204], [1.496, 6.551, 7.998], [10.315, 5.756, 6.169], [2.57, 8.031, 11.569], [6.302, 8.174, 9.964], [8.16, 8.385, 6.348], [6.716, 0.647, 11.06], [7.688, 0.824, 12.323], [10.125, 0.452, 6.297], [8.85, 5.644, 6.838], [1.674, 2.238, 10.644], [0.329, 9.528, 6.387], [1.976, 8.227, 10.069], [4.987, 1.571, 8.263], [9.903, 3.54, 9.97], [2.053, 6.744, 12.416], [9.874, 1.693, 7.269], [9.992, 1.112, 11.292], [2.314, 9.25, 12.601], [2.157, 7.042, 5.49], [5.48, 10.174, 11.497], [5.568, 8.559, 11.371], [2.421, 4.748, 10.988], [9.668, 10.161, 13.525], [5.635, 9.435, 7.68], [4.702, 1.822, 6.671], [6.578, 3.609, 8.566], [3.113, 8.473, 7.542], [2.624, 9.312, 14.228], [9.664, 2.302, 13.662], [1.97, 3.516, 8.577], [2.571, 3.471, 10.057], [10.328, 1.296, 8.754], [8.047, 4.34, 6.374], [5.491, 2.674, 9.329], [7.188, 3.207, 7.096], [5.518, 9.542, 6.066], [3.456, 2.269, 22.823], [10.455, 0.798, 24.216], [10.295, 4.432, 20.476], [6.951, 2.268, 22.827], [5.2, 4.756, 24.593], [5.206, 7.197, 24.643], [7.251, 3.272, 15.811], [5.207, 10.005, 24.589], [4.503, 3.012, 15.464], [2.005, 2.869, 16.942], [9.312, 1.563, 17.285], [3.653, 10.285, 20.553], [10.286, 3.549, 18.661], [8.905, 7.086, 18.416], [10.452, 4.796, 22.636], [10.45, 7.52, 22.83], [10.461, 10.048, 22.631], [6.697, 7.083, 19.569], [1.708, 10.003, 24.587], [7.912, 0.079, 17.199], [3.453, 4.797, 22.637], [3.65, 4.128, 16.945], [10.453, 2.271, 22.829], [6.534, 5.187, 19.11], [1.912, 9.107, 20.879], [3.454, 7.518, 22.833], [8.701, 4.756, 24.591], [6.011, 0.876, 16.859], [6.958, 7.516, 22.824], [0.823, 1.626, 18.227], [0.818, 8.493, 16.974], [1.373, 10.416, 17.469], [1.708, 1.944, 24.639], [3.456, 0.798, 24.214], [3.534, 2.986, 20.204], [8.7, 7.2, 24.65], [8.9, 5.708, 19.894], [8.667, 8.802, 20.969], [8.645, 3.169, 21.029], [3.46, 10.042, 22.632], [6.954, 6.05, 24.22], [8.702, 3.386, 23.118], [5.141, 5.309, 17.773], [10.328, 8.531, 18.865], [7.278, 0.492, 19.422], [7.407, 5.764, 13.236], [6.953, 0.8, 24.218], [8.703, 8.636, 23.115], [7.692, 8.809, 18.11], [1.701, 4.752, 24.591], [8.708, 10.009, 24.583], [0.978, 6.144, 20.148], [6.952, 2.213, 20.39], [1.703, 8.634, 23.115], [2.563, 1.312, 19.562], [4.91, 1.426, 20.822], [1.699, 3.46, 20.987], [5.201, 1.949, 24.646], [5.203, 3.388, 23.118], [5.207, 8.634, 23.116], [1.697, 7.195, 24.645], [6.954, 10.046, 22.634], [10.449, 6.048, 24.221], [6.896, 9.035, 20.071], [7.536, 10.245, 15.21], [1.704, 3.386, 23.116], [3.451, 6.048, 24.223], [2.402, 7.398, 17.973], [8.702, 1.949, 24.645], [6.955, 4.794, 22.636], [10.495, 9.649, 20.49], [5.543, 3.831, 20.489], [4.298, 5.226, 12.896], [3.488, 5.792, 15.726], [6.11, 2.278, 14.732], [10.348, 0.907, 19.827], [10.158, 6.828, 16.953], [6.353, 3.336, 13.108], [7.872, 5.456, 17.543], [5.102, 8.912, 20.977], [6.401, 8.067, 12.661], [8.509, 7.898, 14.25], [4.441, 2.577, 18.269], [2.874, 0.311, 14.655], [8.778, 3.639, 17.216], [1.482, 2.241, 14.461], [4.513, 10.01, 18.681], [7.442, 3.229, 18.629], [2.949, 4.656, 18.949], [4.171, 0.844, 17.361], [6.173, 4.85, 11.957], [2.704, 6.494, 19.6], [4.505, 7.325, 16.038], [10.211, 5.859, 13.209]]}, "structure_after_r2SCAN": {"cell_angstrom": [10.5, 10.5, 30.0], "elements": "Si O O O O Si Si O O O Si O Si O O Si Si O Si Si O O O O O O O Si O O Si O O O O O O O Si O Si Si O O Si O Si O O O O Si O O O O Si O O O Si O O Si O O Si O O Si Si Si O Hf Hf O O O O O O O O Hf O Hf O O O O O Hf O Hf O Hf O O O O O Hf Hf O O Hf Hf O O O O O Hf Hf O O O O Hf Hf O O O O Hf Hf O O O O Hf Hf O O Hf Hf O Hf Hf O O O Hf O O O Te O O O O O O O O O Te Sr O O O Te Te Te Te Sr", "tags": "0000010110110111001010101011001011000011011001010110110111100001101001002212221211111122212121211221211122121112221111221221121112222221122122111111111111111111111111", "positions_angstrom": [[2.89, 8.423, 5.925], [7.888, 6.806, 6.273], [8.286, 2.009, 7.251], [9.665, 8.575, 5.777], [4.387, 8.602, 5.35], [2.684, 5.328, 12.503], [6.776, 9.222, 8.806], [4.173, 3.479, 9.892], [9.372, 9.695, 16.067], [8.072, 8.752, 7.943], [9.163, 1.132, 12.68], [3.977, 8.555, 14.419], [1.938, 3.24, 6.992], [7.251, 0.04, 9.635], [6.031, 7.037, 15.125], [9.162, 5.058, 10.02], [1.843, 8.073, 8.466], [3.144, 2.26, 6.512], [8.678, 9.582, 14.604], [1.388, 6.0, 6.467], [6.084, 2.111, 10.639], [4.971, 0.527, 5.76], [1.458, 8.748, 14.943], [1.742, 9.541, 5.568], [9.899, 6.059, 10.982], [8.966, 5.626, 8.461], [7.72, 4.66, 10.77], [6.954, 7.294, 13.826], [0.643, 9.047, 7.925], [0.4, 2.81, 6.688], [0.078, 2.126, 10.139], [2.182, 4.626, 6.229], [4.118, 7.851, 11.26], [1.682, 4.581, 13.507], [7.006, 9.18, 5.515], [5.868, 2.868, 6.204], [1.496, 6.551, 7.998], [10.315, 5.756, 6.169], [2.551, 8.119, 11.527], [6.306, 8.173, 9.957], [8.16, 8.385, 6.348], [6.644, 0.668, 10.999], [7.6, 0.869, 12.26], [10.125, 0.452, 6.297], [8.85, 5.644, 6.838], [1.65, 2.315, 10.681], [0.329, 9.528, 6.387], [1.924, 8.271, 10.053], [4.987, 1.571, 8.263], [9.894, 3.572, 9.928], [2.028, 6.863, 12.405], [9.874, 1.693, 7.269], [9.962, 1.181, 11.28], [2.331, 9.404, 12.48], [2.157, 7.042, 5.49], [5.4, 10.201, 11.418], [5.516, 8.592, 11.316], [2.383, 4.834, 10.961], [9.56, 10.188, 13.405], [5.635, 9.435, 7.68], [4.702, 1.822, 6.671], [6.578, 3.609, 8.566], [3.113, 8.473, 7.542], [2.632, 9.499, 14.098], [9.513, 2.328, 13.641], [1.97, 3.516, 8.577], [2.555, 3.538, 10.058], [10.328, 1.296, 8.754], [8.047, 4.34, 6.374], [5.454, 2.708, 9.306], [7.188, 3.207, 7.096], [5.518, 9.542, 6.066], [3.152, 2.653, 22.479], [10.151, 1.183, 23.872], [10.018, 4.74, 20.133], [6.647, 2.653, 22.483], [4.897, 5.14, 24.249], [4.902, 7.582, 24.3], [6.986, 3.374, 15.558], [4.903, 10.39, 24.245], [4.259, 3.218, 15.173], [1.731, 3.112, 16.631], [9.037, 1.83, 16.987], [3.351, 10.578, 20.205], [10.004, 3.833, 18.332], [8.639, 7.357, 18.009], [10.148, 5.181, 22.292], [10.146, 7.904, 22.486], [10.157, 10.432, 22.288], [6.391, 7.331, 19.235], [1.404, 10.387, 24.243], [7.628, 0.353, 16.937], [3.149, 5.182, 22.293], [3.342, 4.364, 16.593], [10.15, 2.656, 22.486], [6.266, 5.439, 18.78], [1.616, 9.423, 20.562], [3.15, 7.902, 22.489], [8.398, 5.14, 24.247], [5.715, 1.094, 16.519], [6.654, 7.9, 22.48], [0.535, 1.897, 17.917], [0.649, 8.731, 16.758], [1.12, 10.686, 17.202], [1.404, 2.329, 24.295], [3.152, 1.183, 23.87], [3.253, 3.265, 19.874], [8.396, 7.585, 24.306], [8.68, 6.057, 19.536], [8.344, 9.145, 20.642], [8.343, 3.512, 20.69], [3.156, 10.427, 22.288], [6.65, 6.434, 23.876], [8.398, 3.77, 22.774], [4.881, 5.578, 17.43], [10.058, 8.744, 18.584], [6.979, 0.766, 19.094], [7.354, 5.842, 13.212], [6.649, 1.185, 23.874], [8.399, 9.02, 22.771], [7.394, 9.068, 17.799], [1.397, 5.137, 24.248], [8.404, 10.393, 24.239], [0.752, 6.439, 19.876], [6.661, 2.49, 20.079], [1.399, 9.018, 22.771], [2.257, 1.616, 19.26], [4.614, 1.71, 20.485], [1.414, 3.79, 20.644], [4.898, 2.334, 24.302], [4.899, 3.772, 22.774], [4.903, 9.018, 22.772], [1.394, 7.579, 24.301], [6.65, 10.43, 22.291], [10.145, 6.433, 23.877], [6.58, 9.29, 19.729], [7.321, 10.387, 14.969], [1.4, 3.771, 22.772], [3.147, 6.432, 23.879], [2.203, 7.683, 17.782], [8.398, 2.333, 24.301], [6.651, 5.178, 22.292], [10.189, 9.918, 20.167], [5.262, 4.12, 20.172], [4.254, 5.3, 12.84], [3.215, 6.095, 15.508], [5.842, 2.424, 14.454], [10.035, 1.167, 19.496], [9.97, 7.07, 16.611], [6.242, 3.474, 12.881], [7.62, 5.686, 17.218], [4.793, 9.211, 20.646], [6.318, 8.121, 12.624], [8.365, 7.997, 14.235], [4.17, 2.849, 17.948], [2.912, 0.505, 14.506], [8.507, 3.866, 16.875], [1.37, 2.326, 14.139], [4.224, 10.276, 18.344], [7.17, 3.485, 18.307], [2.69, 4.942, 18.621], [3.888, 1.112, 17.029], [6.166, 5.052, 11.844], [2.485, 6.731, 19.372], [4.38, 7.488, 15.956], [10.213, 6.147, 13.239]]}, "run_times": ["melt and quench of 2 cells with the learned potential PET-MAD, 64 runs (166 atoms): 2,461 to 4,590 s each on 4 vCPUs (AMD EPYC, Intel Xeon).", "r²SCAN relaxation, 128 runs (166 atoms): 135 to 1,340 s each on 16 vCPUs (AMD EPYC, Intel Xeon).", "HSE06 single point, 3 runs (166 atoms): 553 to 999 s each on 16 vCPUs (AMD EPYC, Intel Xeon)."]}